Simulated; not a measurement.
{"formula": "Eu5Rh2", "space_group": "C2/c", "property": "plasma frequency and Fermi velocity", "method": {"name": "r²SCAN", "program": "The DFT code and BoltzTraP2 26.3.1", "known_error": "In our tests on 28 metals, its plasma frequencies missed the measured ones by 13% in the median and were mostly too high, most of all in the magnets Fe and FeSn, at 1.7 and 2.6 times the measured."}, "notes": ["BoltzTraP2 interpolated the bands from 1103 irreducible k-points. The sums over the Fermi surface are at 300 K, without spin–orbit coupling. The plasma frequency is Drude's, unscreened. All electrons are taken to have one mean free path λ, which isn't calculated. Correlations that make electrons heavier are left out.", "These are the figures of the magnetic order that is given, and can change much with that order.", "The remaining notes are on the crystal's structure and ground state.", "r²SCAN puts Eu's filled 4f levels too high, which narrows the gap of a compound of divalent Eu or closes it, and its volume can be 5% too small.", "r²SCAN can choose the wrong magnetic order in a metal."], "structure": {"cell": {"a": 16.431, "b": 6.641, "c": 7.616, "beta": 96.94}, "sites": [["Eu", "4e", 0, 0.0757, 0.25], ["Eu", "8f", 0.0908, 0.3892, 0.918], ["Eu", "8f", 0.2165, 0.0811, 0.3181], ["Rh", "8f", 0.1106, 0.2123, 0.5805]], "relaxed_in": "r²SCAN", "starting_structure": "a calculated one from the Open Quantum Materials Database"}, "values": {"plasma_frequency_eV": 1.69, "rms_fermi_velocity_1e5_m_per_s": 2.05, "resistivity_times_mean_free_path_1e-16_ohm_m2": 40.9, "lowest_plasma_frequency_eV": 1.37, "highest_plasma_frequency_eV": 1.87, "resistivity_times_mean_free_path_along_best_axis_1e-16_ohm_m2": 35.6, "resistivity_times_mean_free_path_along_worst_axis_1e-16_ohm_m2": 55.9, "spin_polarisation_of_current_percent": -44}, "ground_state": {"method": "r²SCAN", "program": "dft", "energy_above_hull_meV_per_atom": 0, "magnetic_order": "ferromagnetic"}, "notes_on_the_results": {"notes": ["The plasma frequency is 1.87 eV along b, 1.80 at 21° from c and 1.37 at 2° from [101], with a root mean square of 1.69.", "The resistivity times λ is 35.6 × 10⁻¹⁶ Ω m² along b, 36.5 at 12° from c and 55.9 at 12° from the normal to the bc plane, with a harmonic mean of 40.9.", "The mean plasma frequency is 0.90 eV for the majority spin and 1.44 eV for the minority spin, which add in squares. In these sums the two spins have 0.51 and 0.26 states per eV and atom, with root-mean-square velocities of 1.33 and 3.01 × 10⁵ m/s. With one relaxation time, the current's spin polarisation is 44%, in favour of the minority spin."]}, "run_times": {"this_property": ["r²SCAN single point with band energies, 16 runs (14 atoms, 240 k-points, spin-polarised): from 74 s (bands at 57 k-points) to 2.3 min (bands at 204 k-points) on 16 vCPUs (AMD EPYC), summing to 31 min.", "BoltzTraP2, band interpolation and Boltzmann transport, 4 runs (14 atoms): from 13 s (72 bands, 409 irreducible k-points) to 21 s (72 bands, 1,103 irreducible k-points) on 4 vCPUs (AMD EPYC), summing to 71 s.", "Together these used 8.4 vCPU-hours."]}}